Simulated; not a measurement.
{"material": "anatase TiO₂ with 1 Al for Ti and 1 P for Ti in 16 formula units, in the lowest arrangement found, stress-free", "wanted": "its permittivity, soft modes and gap, as a capacitor's dielectric", "series": ["anatase TiO₂ with 1 Al for Ti in 16 formula units, made neutral, in the lowest arrangement found, stress-free: what makes it neutral changes", "anatase TiO₂ with 1 Al for Ti and 1 M for Ti in 16 formula units, in the lowest arrangement found, stress-free: M changes", "anatase TiO₂ with n times 1 Al for Ti and 1 P for Ti, in the lowest arrangement found, stress-free: the share changes", "anatase TiO₂ with 1 M for Ti and 1 P for Ti in 16 formula units, in the lowest arrangement found, stress-free: M changes"], "method": "Plane-wave PAW DFT in VASP 6.6.1 (a patched build, r10), at 0 K and without spin, in a neutral periodic cell, Ti₁₄AlPO₃₂. It has a cutoff of 600 eV, mostly the GW potentials, a correction for Pulay stress, and 4 k-points, moved a quarter of a step off Γ. The learned potential PET-MAD relaxed all 5 distinct arrangements of the added and missing atoms. It then searched for distortions from 184 shaken starts, and PBEsol relaxed its lowest 2 minima and went on from the lowest. The arrangements had two searches, of which the second and longer favoured symmetric ones, and replaced the first only if PBEsol put it 3 meV per formula unit lower. As the cell repeats, its added Al and P atoms form endless rows of sites under 4 Å apart. Each functional relaxed the atoms and the lattice itself, and went on downhill wherever a vibration at Γ was unstable, alone or with a strain, whose stiffness was taken from the learned potential. So only distortions with this cell's period were tried. PBEsol then relaxed the cell again from each minimum of a later search that had been lower, though by under 3 meV per formula unit. Its lowest may have another arrangement of the atoms, and the other functionals went on from that one. Force constants are by central differences: along all 141 directions in PBEsol, and along the soft and polar ones (24 in r²SCAN+rVV10 and 31 in the LDA) in the others, with PBEsol's between the rest. Optical permittivities and Born charges are by perturbation theory, which VASP doesn't have for meta-GGAs. So each permittivity that is labelled r²SCAN+rVV10 has that functional's structure and forces, but PBEsol's optical part and Born charges on that structure. For fields of 1 MV/cm, the atoms are relaxed at fixed strain under the field's forces on their zero-field Born charges, with the symmetry that the field leaves. Gaps are on a finer mesh through Γ. A hybrid's is for the r²SCAN+rVV10 structure, as PBEsol's gap there plus the hybrid's change from it on a coarse mesh. The dielectric-dependent hybrid is PBE0 with its share of exact exchange set to 1 over PBEsol's mean optical permittivity there.", "definitions": "Permittivities are relative and at fixed strain, for one domain with classical ions at 0 K, and have no part from moving walls, hopping defects or carriers. a, b and c are the conventional axes of the ideal anatase structure, as this cell deforms them. Where it shears them, values along a, b and c are along the three perpendicular directions that lie nearest to them. A mean is a third of the trace. A numerical range is for every force constant being 0.1 eV/Å² stiffer or softer, and a permittivity is given as over a value where a direction that carries a dipole is too flat to resolve. The permittivity between two fields is the change in electric displacement over the change in field, each applied to the relaxed cell. An axis's soft mode is the lowest transverse vibration that gives at least a tenth of the ions' permittivity along it, or else the one that gives most. Where several give about a tenth, a slight change in the forces can change which that is. A negative frequency is an imaginary one. A polar distortion is one that allows a polarisation which the ions on their ideal sites wouldn't, and may be only a dopant's off-centring. Shifts are from the nearest ideal sites, less the anions' mean shift. Their polarisation has no part from the electrons, and includes that of the atoms that move around a dopant or vacancy, which isn't ferroelectricity. Space groups hold within 0.012 Å, and coordinations are Hoppe's effective ones. A cell's framework is the bonds of the cations on Ti's sites, up to 1.3 times each one's mean length. The cell counts as its phase while it keeps most of the ideal framework's bonds, gains few others, and keeps roughly its shape, so it may be tilted, distorted, or rebuilt around a dopant.", "known_errors": ["Against measurements, where the first method is judged by marks that were set beforehand. In these checks alone, a cell with any polar distortion counts as having a 1/ε of 0, since none of the measured crystals is ferroelectric.", "1/ε of rutile, anatase, SnO₂ and GeO₂ at room temperature, in r²SCAN+rVV10, PBEsol and the LDA: 7 values are off by a mean 27%, 31% and 21%, or with signs −23%, −31% and −19% (mark 20%). That misses.", "1/ε of rutile, titanates and BaZrO₃ under 50 K, in r²SCAN+rVV10, PBEsol and the LDA: 6 values are off by a mean 32%, 49% and 31%, or with signs −27%, −49% and −2.7% (mark 20%). That misses.", "1/ε between undoped oxides or their axes, in r²SCAN+rVV10, PBEsol and the LDA: 20 changes are off by 23%, 24% and 26% of their mean size (mark 50%); the sign is right in 20, 20 and 20 of 20 (mark 80%). That passes. Scored again afterwards, with each polar cell's own permittivity: 20 changes are off by 24%, 26% and 26% of their mean size; the sign is right in 20, 19 and 20 of 20.", "1/ε with doping or alloying, in rutile, perovskites and MgO, where Al in rutile has only a sign, in r²SCAN+rVV10, PBEsol and the LDA: 7 changes are off by 132%, 122% and 136% of their mean size (mark 50%); the sign is right in 8, 5 and 7 of 10 (mark 80%). That misses. Scored again afterwards, with each polar cell's own permittivity: 7 changes are off by 62%, 72% and 63% of their mean size; the sign is right in 8, 6 and 7 of 10.", "SrTiO₃'s permittivity between ±1 MV/cm at room temperature, from a fit that is probably extrapolated, and which of two directions in rutile a field lowers more, in r²SCAN+rVV10, PBEsol and the LDA: 1 value is off by 39%, 54% and 17%, or with signs 39%, 54% and 17% (mark 30%); the sign is right in 1, 1 and 1 of 1 (mark 100%). That misses.", "Undoped oxides' soft modes at room temperature, in r²SCAN+rVV10, PBEsol and the LDA: 11 values are off by a mean 17%, 27% and 15%, or with signs −14%, −27% and −9% (mark 15%). That misses.", "Undoped oxides' lattice constants at room temperature, in r²SCAN+rVV10, PBEsol and the LDA: 12 values are off by a mean 0.2%, 0.3% and 1.2%, or with signs −0.2%, −0.3% and −1.2% (mark 0.5%). That passes.", "Undoped oxides' optical permittivity, which for the first method is PBEsol's on its structure, in r²SCAN+rVV10, PBEsol and the LDA: 7 values are off by a mean 15%, 16% and 15%, or with signs 15%, 16% and 15% (mark 10%). That misses.", "Undoped oxides' gaps, mostly optical ones, in HSE06, the dielectric-dependent hybrid, r²SCAN+rVV10, PBEsol and the LDA: 18 values are off by a mean 8%, 6%, 29%, 42% and 40%, or with signs −2.6%, 3.0%, −29%, −42% and −40% (mark 10%); 11 changes are off by 38%, 20%, 38%, 48% and 43% of their mean size (mark 50%); the sign is right in 10, 11, 10, 9 and 10 of 11 (mark 80%). That passes.", "A ferroelectric cell's permittivity is that of one frozen domain. So a dopant or strain that makes it more polar can lower it here, and yet raise it at room temperature, by bringing the Curie point nearer. No such permittivity has a check against measurements.", "A finer k-mesh moved a soft mode's force constant by up to 0.1 eV/Å² in rutile, anatase and SrTiO₃, which is about 3% of a permittivity of 100, and 30% of one of 1,000. Equivalent axes can differ by as much. Four cases were repeated whole on finer meshes, which moved their gaps by under 1%.", "In the first 63 repeats in Quantum ESPRESSO, with other potentials, PBEsol's 1/ε differed by a median 3%. Soft crystals differed more: KTaO₃'s permittivity was about 330 here and 2,500 there, and BaO's 109 and 75.", "A doped cell is one arrangement, and not an average over them. So the arrangement, and the cell's shape, can decide the sign of a change, and of a trend with the share.", "The learned potential slightly favours polar forms. Of the first 135 cells that were searched again from another seed, two ended lower, by 1 and 4 meV per formula unit. "], "doubts": ["Some of these results are doubtful; see the notes after them."], "static_permittivity_along_a_b_c": {"r²SCAN+rVV10": [43.6, 39.6, 22.1], "PBEsol": [47.3, 42.3, 23.5], "LDA": [39.1, 39.6, 22.0]}, "mean_static_permittivity": {"r²SCAN+rVV10": 35.1, "PBEsol": 37.7, "LDA": 33.6}, "optical_permittivity_along_a_b_c": {"PBEsol on the r²SCAN+rVV10 structure": [5.99, 6.44, 5.63], "PBEsol": [5.99, 6.42, 5.64], "LDA": [6.07, 6.5, 5.67]}, "along a (the most polarisable axis in PBEsol)": {"static_permittivity's_numerical_range": {"r²SCAN+rVV10": [43.0, 44.3], "PBEsol": [46.5, 48.1], "LDA": [38.6, 39.7]}, "permittivity_between_fields_of_±1_MV_per_cm": {"r²SCAN+rVV10": 43.4, "PBEsol": 46.8, "LDA": 39.0}, "polarisation_gained_in_each_field_uC_per_cm2": {"r²SCAN+rVV10": [3.77, 3.73], "PBEsol": [4.07, 4.04], "LDA": [3.37, 3.36]}, "energy_stored_in_each_field_J_per_cm3": {"r²SCAN+rVV10": [1.88, 1.86], "PBEsol": [2.02, 2.01], "LDA": [1.68, 1.67]}}, "soft_mode_along_a_b_c_per_cm": {"r²SCAN+rVV10": [206, 278, 328], "PBEsol": [200, 267, 317], "LDA": [251, 269, 356]}, "its_share_of_the_ions'_permittivity": {"r²SCAN+rVV10": [0.11, 0.12, 0.19], "PBEsol": [0.12, 0.16, 0.27], "LDA": [0.2, 0.15, 0.3]}, "the_cell's_lowest_and_highest_optical_vibration_per_cm": {"PBEsol": [58, 1046]}, "gap_eV": {"r²SCAN+rVV10": 2.51, "PBEsol": 2.12, "LDA": 2.09, "HSE06": 3.66, "dielectric-dependent hybrid": 3.63}, "dielectric-dependent_hybrid's_share_of_exact_exchange": 0.166, "space_group": {"r²SCAN+rVV10": "P1, with a polar distortion", "PBEsol": "P1, with a polar distortion", "LDA": "P1, with a polar distortion"}, "a_b_c_A": {"r²SCAN+rVV10": [3.794, 3.719, 9.601], "PBEsol": [3.789, 3.719, 9.63], "LDA": [3.75, 3.689, 9.552]}, "angles_deg": {"r²SCAN+rVV10": [89.7, 89.8, 90.1], "PBEsol": [89.7, 89.8, 90.1], "LDA": [89.7, 89.8, 90.1]}, "volume_per_formula_unit_A3": {"r²SCAN+rVV10": 33.87, "PBEsol": 33.92, "LDA": 33.03}, "mean_polar_shift_of_Ti_along_a_b_c_A": {"r²SCAN+rVV10": [0.006, 0.017, 0.009], "PBEsol": [0.006, 0.017, 0.009], "LDA": [0.007, 0.013, 0.011]}, "polarisation_of_the_ions'_shifts_by_formal_charges_uC_per_cm2": {"r²SCAN+rVV10": 10.7, "PBEsol": 10.5, "LDA": 10.4}, "what_explains_them_in_r²SCAN+rVV10": {"by_element": {"Ti": {"mean_bond_A": 1.936, "shortest_bond_A": 1.729, "coordination": 5.7, "largest_shift_A": 0.18, "mean_PBEsol_born_charge_along_a_b_c_e": [5.94, 6.56, 5.32]}, "Al": {"mean_bond_A": 1.869, "shortest_bond_A": 1.803, "coordination": 4.9, "largest_shift_A": 0.39, "mean_PBEsol_born_charge_along_a_b_c_e": [3.8, 2.9, 3.73]}, "P": {"mean_bond_A": 1.549, "shortest_bond_A": 1.518, "coordination": 4.0, "largest_shift_A": 0.49, "mean_PBEsol_born_charge_along_a_b_c_e": [5.1, 3.67, 4.76]}, "O": {"largest_shift_A": 0.64, "mean_PBEsol_born_charge_along_a_b_c_e": [-2.88, -3.08, -2.59]}}, "framework's_bonds": {"ideal": 96, "lost": 3, "new": 0}, "valence_edge": {"over_the_mean_potential_at_the_oxygen_cores_eV": 122.55, "elements'_shares": {"O": 0.96}}, "conduction_edge": {"over_the_mean_potential_at_the_oxygen_cores_eV": 125.06, "elements'_shares": {"Ti": 0.97}}}, "changes": {"from": "anatase TiO₂, stress-free", "1000 over the mean static permittivity": {"r²SCAN+rVV10": 7.5, "PBEsol": 7.2, "LDA": 7.4, "methods_agree_on_the_sign": "yes"}, "the permittivity between fields of ±1 MV/cm along the most polarisable axis": {"r²SCAN+rVV10": -13.9, "PBEsol": -15.8, "LDA": -14.1, "methods_agree_on_the_sign": "yes"}, "the gap, in eV": {"r²SCAN+rVV10": -0.04, "PBEsol": -0.02, "LDA": -0.02, "HSE06": -0.03, "dielectric-dependent hybrid": 0.13, "methods_agree_on_the_sign": "no"}}, "r²SCAN+rVV10_structure": {"cell_A": [[7.588, -0.006, 0.014], [-0.006, 7.439, 0.02], [0.017, 0.024, 9.601]], "fractional_positions": {"Ti": "0.9987 0.9994 0.9927; 0.2476 0.2637 0.4880; 0.9987 0.2463 0.2489; 0.9877 0.5016 0.9970; 0.2469 0.7549 0.5055; 0.0027 0.7500 0.2531; 0.4952 0.9991 0.9920; 0.7502 0.2483 0.4966; 0.5016 0.2399 0.2537; 0.7491 0.0007 0.7507; 0.5082 0.5021 0.0162; 0.7503 0.7516 0.4975; 0.4965 0.7548 0.2585; 0.7601 0.4992 0.7467", "Al": "0.2484 0.0489 0.7610", "P": "0.2990 0.4872 0.7788", "O": "0.9844 0.9982 0.2032; 0.2540 0.3010 0.7120; 0.9984 0.2388 0.4546; 0.2469 0.0220 0.9527; 0.2476 0.9926 0.5786; 0.9879 0.2522 0.0419; 0.2504 0.2250 0.2871; 0.0032 0.0130 0.7898; 0.0176 0.5005 0.2072; 0.2521 0.6621 0.7058; 0.9999 0.7546 0.4585; 0.2520 0.4868 0.9380; 0.2516 0.4959 0.4819; 0.0147 0.7498 0.0405; 0.2499 0.7783 0.2990; 0.9827 0.4900 0.8008; 0.5213 0.9972 0.2061; 0.7432 0.2488 0.7044; 0.5008 0.2360 0.4557; 0.7471 0.9873 0.9523; 0.7524 0.9992 0.5407; 0.5030 0.2498 0.0449; 0.7505 0.2638 0.2914; 0.4920 0.0102 0.7914; 0.4885 0.5001 0.2127; 0.7440 0.7499 0.7067; 0.4996 0.7569 0.4596; 0.7426 0.5168 0.9674; 0.7527 0.4995 0.5426; 0.4753 0.7513 0.0441; 0.7507 0.7374 0.2932; 0.5018 0.4872 0.7983"}}, "notes_on_the_results": {"doubts": ["In r²SCAN+rVV10, PBEsol and the LDA the cell is polar, so its permittivity may be a frozen ferroelectric's, and far from that at room temperature."]}, "run_times": ["a search with the learned potential PET-MAD (48 atoms): 154 s on 16 vCPUs (Intel Xeon).", "a search with the learned potential PET-MAD (48 atoms): 258 s on 32 vCPUs (Intel Xeon).", "PBEsol relaxation in VASP, 4 runs (48 atoms): 255 to 710 s each on 32 vCPUs (AMD EPYC, Intel Xeon).", "PBEsol forces on displaced atoms in VASP, 22 runs (48 atoms): 1,218 to 2,710 s each on 32 vCPUs (AMD EPYC, Intel Xeon).", "r²SCAN+rVV10 relaxation in VASP, 3 runs (48 atoms): 845 to 1,393 s each on 32 vCPUs (AMD EPYC, Intel Xeon).", "PBEsol permittivity and Born charges by perturbation theory in VASP, 4 runs (48 atoms): 1,235 to 1,938 s each on 32 vCPUs (AMD EPYC, Intel Xeon).", "r²SCAN+rVV10 forces on displaced atoms in VASP, 17 runs (48 atoms): 860 to 1,904 s each on 32 vCPUs (AMD EPYC, Intel Xeon).", "r²SCAN+rVV10 relaxation under constant forces in VASP, 4 runs (48 atoms): 986 to 1,312 s each on 32 vCPUs (AMD EPYC).", "PBEsol relaxation under constant forces in VASP, 4 runs (48 atoms): 348 to 742 s each on 32 vCPUs (AMD EPYC).", "LDA relaxation in VASP, 3 runs (48 atoms): 347 to 588 s each on 32 vCPUs (AMD EPYC, Intel Xeon).", "LDA forces on displaced atoms in VASP, 15 runs (48 atoms): 157 to 1,793 s each on 32 vCPUs (AMD EPYC, Intel Xeon).", "LDA permittivity and Born charges by perturbation theory in VASP, 2 runs (48 atoms): 1,124 to 1,151 s each on 32 vCPUs (AMD EPYC).", "LDA relaxation under constant forces in VASP, 4 runs (48 atoms): 218 to 332 s each on 32 vCPUs (AMD EPYC, Intel Xeon).", "r²SCAN+rVV10 levels on a fine mesh in VASP (48 atoms): 1,370 s on 32 vCPUs (AMD EPYC).", "PBEsol levels on a fine mesh in VASP, 2 runs (48 atoms): 936 to 1,003 s each on 32 vCPUs (AMD EPYC).", "LDA levels on a fine mesh in VASP (48 atoms): 903 s on 32 vCPUs (AMD EPYC).", "HSE06 single point in VASP (48 atoms): 1,873 s on 32 vCPUs (AMD EPYC).", "dielectric-dependent hybrid single point in VASP (48 atoms): 2,196 s on 32 vCPUs (Intel Xeon)."]}